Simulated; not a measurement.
{"conductor": "Al3Li (L12)", "fault": "superlattice intrinsic stacking fault on (1 1 1), with the vector 1/3[-1 -1 2]", "series": ["Planar faults in Al3Li (L12)"], "method_of_the_energies": "Plane-wave PAW DFT in our DFT code, at 0 K, without vibrations or spin–orbit coupling. The periodic cell has 72 atoms, and two faults about 21 Å apart, which an inversion makes alike. r²SCAN relaxed its atoms (to 0.015 eV/Å, on a coarser mesh, and without the program's test for saddles) and its third vector. The energies are single points on a mesh of 444 k-points in the whole zone, in 2 layers along the normal, with a Gaussian smearing of 0.15 eV extrapolated to none, and with the search for lower electronic states on. Those in PBEsol and RPBE are on r²SCAN's structures, scaled evenly to each method's own bulk volume. The plane waves fade out smoothly around 450 eV in r²SCAN, 450 eV in PBEsol and 450 eV in RPBE. The fault's energy is the excess over the perfect crystal, on the same k-points in the plane, so that much of their error cancels.", "method_of_the_resistance": "Landauer transmission at zero bias between two semi-infinite perfect crystals, from plane-wave PAW DFT in our DFT code, in r²SCAN, PBEsol and LAK (the meta-GGA of Lebeda, Aschebrock and Kümmel), all on one structure. The junction's potential comes from a slab of 88 atoms, with about 15 Å or more of each crystal, k-points that span 38 Å or more, a Gaussian smearing of 0.1 eV and no search for lower electronic states. The program then solved that slab again with Fermi–Dirac occupations at 300 K, on k-points that it chose for an error of 2% in the resistance (400 inequivalent ones in r²SCAN, where the table of runs counts the first run's). Each crystal's potential comes from a bulk run of its own. The plane waves fade out smoothly around 300 eV in r²SCAN, 300 eV in PBEsol and 570 eV in LAK. The conductance per area, G, is averaged over the electrons' energies at 300 K, with the atoms at rest, and is summed over 1,108 inequivalent k-points in r²SCAN, which the program refined. With G₁ and G₂ the perfect crystals' ballistic conductances, the specific resistance is 1/G − (1/G₁ + 1/G₂)/2, a formula that takes the arriving electrons' directions to be randomised. 1 fΩ m² is 10⁻¹⁵ Ω m². The junction is one fault of the periodic cell, cut midway to the next on each side, and not relaxed again.", "structure_found_by": "The crystal above a plane was moved by the vector. r²SCAN relaxed that from a shaken start, in its smallest repeat. So it's the sharp fault, with no search for a wider or rebuilt one.", "tests": "For four faults in Cu, Ru and NiAl, a cell about 1.5 times as long, on finer meshes, changed the energy by under 1% and the resistance by under 3%. On 15 ordered grain boundaries in 11 conductors, 25 Å of each crystal in the slab changed the resistance by at most 0.5%. As a second code, SIESTA with TBtrans repeated 21 of our smaller general boundaries and faults in PBEsol, on the same structures and by the same formula. Of those, 9 had guests, and all were drawn at random. Our DFT code's whole resistance differed from SIESTA's by a median 0.9%, and by at most 19%.", "lab_check": "We found no usable measurement of the resistance of a boundary or fault in such a compound. On elemental metals' clean boundaries this method missed its lab check, as in earlier studies, since real polycrystals resisted up to several times as much. These energies haven't been compared with measurements.", "geometry": {"r²SCAN_lattice_constants_A": [4.001, 4.001, 4.001], "further_slide_as_it_relaxed_A": 0.0}, "energy_J_m2": {"r²SCAN": 0.111, "PBEsol": 0.109, "RPBE": 0.104}, "resistance": {"r²SCAN": {"specific_resistance_fOhm_m2": 0.349, "conductance_per_fOhm_m2": 0.6848, "perfect_crystal's_ballistic_conductance_per_fOhm_m2": 0.9, "percent_of_channels_reflected": 23.9, "program's_estimate_of_the_k_sum's_error_in_the_conductance_percent": 1.4}, "PBEsol": {"specific_resistance_fOhm_m2": 0.33, "conductance_per_fOhm_m2": 0.7054, "perfect_crystal's_ballistic_conductance_per_fOhm_m2": 0.92, "percent_of_channels_reflected": 23.3, "program's_estimate_of_the_k_sum's_error_in_the_conductance_percent": 1.1}, "LAK": {"specific_resistance_fOhm_m2": 0.361, "conductance_per_fOhm_m2": 0.6675, "perfect_crystal's_ballistic_conductance_per_fOhm_m2": 0.88, "percent_of_channels_reflected": 24.1, "program's_estimate_of_the_k_sum's_error_in_the_conductance_percent": 1.0}}, "its_range_across_methods_as_percent_of_their_mean": 9.0, "resistivity_that_one_such_fault_across_a_line_every_10_nm_would_add_uOhm_cm": {"r²SCAN": 3.49, "PBEsol": 3.3, "LAK": 3.61}, "copper_by_the_same_methods": {"of": "the mean of six asymmetric high-angle grain boundaries", "specific_resistance_fOhm_m2": {"r²SCAN": 0.185, "PBEsol": 0.184, "LAK": 0.19}, "this_one's_over_that": {"r²SCAN": 1.9, "PBEsol": 1.8, "LAK": 1.9}}, "the_fault": {"about": "In r²SCAN, against the perfect crystal with as many atoms. An atom is disturbed if its dozen or so nearest neighbours lie, as a root mean square, over 0.28 Å from their places on either side, where one of the wrong element counts as missing.", "repeat's_area_A2": 27.7, "excess_volume_A3_per_A2": 0.02, "disturbed_atoms_per_nm2": 28.9, "thickness_of_their_layer_A": 2.3, "change_in_pairs_within_3.42_A_per_nm2": {"Li–Li": 0.0, "Li–Al": 0.0, "Al–Al": 0.0}, "shortest_distances_A": {"Li–Li": {"here": 4.0, "in_the_bulk": 4.0}, "Li–Al": {"here": 2.83, "in_the_bulk": 2.83}, "Al–Al": {"here": 2.81, "in_the_bulk": 2.83}}, "roomiest_hole's_distance_to_its_atoms_A": {"here": 2.0, "in_the_bulk": 2.0}}, "structure": {"repeat_in_the_plane_A": [[5.6582, 0.0, 0.0], [2.8291, 4.9001, 0.0]], "lower_crystal": {"fills_the_heights_below_A": -1.155, "vectors_A": [[-2.8291, -4.9001, 0.0], [2.8291, -4.9001, 0.0], [0.0, -3.2667, 2.3099]], "atoms_A": [["Li", 5.658, 3.267, -2.31], ["Al", 4.244, 2.45, 0.0], ["Al", 5.658, 4.9, 0.0], ["Al", 7.073, 2.45, 0.0]]}, "atoms_between_A": [["Al", 4.244, 2.45, 0.0], ["Al", 2.829, 0.0, 0.0], ["Al", 1.415, 2.45, 0.0], ["Li", 0.0, 0.0, 0.0], ["Al", 5.66, 1.631, 2.307], ["Li", 2.831, 1.631, 2.308], ["Al", 7.076, 4.081, 2.309], ["Al", 4.245, 4.081, 2.309], ["Al", 2.832, 3.264, 4.614], ["Al", 1.416, 0.813, 4.615], ["Al", 4.248, 0.812, 4.614], ["Li", 5.661, 3.263, 4.621], ["Li", 0.003, -0.005, 6.928], ["Al", 2.833, -0.005, 6.931], ["Al", 1.417, 2.445, 6.932], ["Al", 4.247, 2.446, 6.933], ["Al", 5.66, 1.635, 9.246], ["Al", 4.252, 4.073, 9.246], ["Al", 7.067, 4.074, 9.248], ["Li", 2.83, 1.628, 9.25], ["Li", 2.828, 4.892, 11.558], ["Al", 4.249, 2.446, 11.56], ["Al", 5.656, 4.885, 11.561], ["Al", 1.406, 2.446, 11.561], ["Al", 7.069, 4.074, 13.875], ["Al", 5.654, 1.625, 13.876], ["Al", 4.241, 4.074, 13.876], ["Li", 2.826, 1.624, 13.88], ["Li", 5.655, 3.256, 16.187], ["Al", 1.412, 0.807, 16.193], ["Al", 2.826, 3.256, 16.193], ["Al", 4.239, 0.807, 16.193], ["Al", 4.24, 2.439, 18.499], ["Al", 1.413, 2.439, 18.499], ["Al", 5.655, 4.889, 18.5], ["Li", 2.826, 4.889, 18.499], ["Al", 7.071, 4.071, 20.807], ["Al", 5.657, 1.621, 20.807], ["Al", 4.242, 4.071, 20.807], ["Li", 2.827, 1.621, 20.807]], "upper_crystal": {"fills_the_heights_above_A": 21.962, "vectors_A": [[-2.8291, -4.9001, 0.0], [2.8291, -4.9001, 0.0], [0.0, -3.2667, 2.3099]], "atoms_A": [["Li", -0.002, -0.013, 18.497], ["Al", -1.416, -0.83, 20.807], ["Al", -0.002, 1.621, 20.807], ["Al", 1.413, -0.83, 20.807]]}}, "run_times": ["r²SCAN relaxation of the bulk, in our DFT code (4 atoms): 6 s on one H100.", "r²SCAN relaxation of the faulted cell, in our DFT code (72 atoms): 65 s on 16 vCPUs (Intel Xeon).", "r²SCAN single points of the grains' perfect crystals, in our DFT code, 2 runs (4 atoms): 19 to 123 s each on 16 vCPUs (AMD EPYC 9755, Intel Xeon).", "r²SCAN single point of the bicrystal, in our DFT code (72 atoms): 277 s on 32 vCPUs (Intel Xeon).", "PBEsol relaxation of the bulk, in our DFT code (4 atoms): 7 s on one H100.", "PBEsol single point of the bicrystal, in our DFT code (72 atoms): 142 s on 32 vCPUs (AMD EPYC).", "PBEsol single points of the grains' perfect crystals, in our DFT code (4 atoms): 104 s on 16 vCPUs (Intel Xeon 6975P-C).", "RPBE relaxation of the bulk, in our DFT code (4 atoms): 7 s on one H100.", "RPBE single point of the bicrystal, in our DFT code (72 atoms): 247 s on 32 vCPUs (Intel Xeon).", "RPBE single points of the grains' perfect crystals, in our DFT code (4 atoms): 51 s on 16 vCPUs (AMD EPYC).", "r²SCAN transmission in our DFT code (88 atoms): 60 s on one H100.", "PBEsol transmission in our DFT code (88 atoms): 63 s on one H100.", "LAK transmission in our DFT code (88 atoms): 183 s on one H100."]}